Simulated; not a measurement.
{"formula": "C32H28N2S4", "space_group": "P-1", "property": "spin–orbit splittings at the band edges", "method": {"name": "r²SCAN with spin–orbit coupling", "program": "dft", "known_error": "In our tests on 11 semiconductors with no atom heavier than tellurium, r²SCAN's split-off energies were typically 5% under the measured ones (in Carrier and Wei, arXiv:cond-mat/0403409), while its gaps are usually too narrow, and its spin splittings have had only one test against measurement (Sakano et al., arXiv:1205.3005)."}, "notes": ["The bands, and so the gap, were made self-consistent with spin–orbit coupling, with no atom moved.", "The crystal has an inversion, which with time reversal keeps every level twofold, so no band's spins are split.", "Coordinates of k are in the reciprocal axes of the conventional cell.", "The remaining notes are on the crystal's structure and ground state.", "In a crystal of molecules, the gap in r²SCAN+rVV10 was typically 35 to 45% narrower than by G₀W₀ in our tests."], "structure": {"cell": {"a": 6.329, "b": 9.565, "c": 11.847, "alpha": 90.08, "beta": 103.27, "gamma": 106.97}, "sites": [["C", "2i", 0.0109, 0.189, 0.2504], ["C", "2i", 0.0529, 0.4289, 0.3342], ["C", "2i", 0.1397, 0.3355, 0.2813], ["C", "2i", 0.1616, 0.6216, 0.6427], ["C", "2i", 0.1692, 0.1932, 0.5679], ["C", "2i", 0.2041, 0.8615, 0.726], ["C", "2i", 0.2095, 0.2602, 0.6779], ["C", "2i", 0.2564, 0.163, 0.0896], ["C", "2i", 0.2891, 0.7675, 0.6729], ["C", "2i", 0.3389, 0.6915, 0.0087], ["C", "2i", 0.3375, 0.1471, 0.5356], ["C", "2i", 0.3861, 0.0783, 0.0427], ["C", "2i", 0.4111, 0.7637, 0.2754], ["C", "2i", 0.4207, 0.2837, 0.7565], ["C", "2i", 0.4265, 0.8536, 0.003], ["C", "2i", 0.454, 0.8319, 0.3856], ["H", "2i", 0.0061, 0.1763, 0.507], ["H", "2i", 0.0778, 0.2945, 0.704], ["H", "2i", 0.1567, 0.5414, 0.3592], ["H", "2i", 0.1281, 0.1849, 0.0183], ["H", "2i", 0.1751, 0.6632, 0.0319], ["H", "2i", 0.2273, 0.5482, 0.6009], ["H", "2i", 0.2487, 0.7498, 0.2147], ["H", "2i", 0.3048, 0.9749, 0.7497], ["H", "2i", 0.3084, 0.3778, 0.2658], ["H", "2i", 0.3155, 0.6323, 0.9256], ["H", "2i", 0.3039, 0.0945, 0.4496], ["H", "2i", 0.3223, 0.8685, 0.4095], ["H", "2i", 0.3707, 0.2676, 0.1323], ["H", "2i", 0.457, 0.8093, 0.6564], ["N", "2i", 0.317, 0.9333, 0.0451], ["S", "2i", 0.1091, 0.0568, 0.1912], ["S", "2i", 0.4605, 0.3804, 0.8904]], "relaxed_in": "r²SCAN+rVV10", "starting_structure": "a measured one from the Crystallography Open Database"}, "values": {"r²SCAN_gap_without_the_coupling_eV": 2.85, "r²SCAN_gap_with_the_coupling_eV": 2.85, "valence_top_at": "near k = (−0.42, 0.46, 0.25)", "conduction_bottom_at": "zone-boundary point k = (0.5, −0.5, 0)", "valence_spin_splitting_meV": 0, "valence_spin_splitting_coefficient_α_eV_Å": 0, "conduction_spin_splitting_meV": 0, "conduction_spin_splitting_coefficient_α_eV_Å": 0}, "ground_state": {"method": "r²SCAN+rVV10", "program": "dft", "energy_above_hull_meV_per_atom": 180, "magnetic_order": "none"}, "notes_on_the_results": {"notes": ["Without the coupling, neither edge is a threefold level that lies clear of the other bands, so no split-off energy is given."]}, "run_times": {"this_property": ["r²SCAN single point, 2 runs (66 atoms): 14 s (16 k-points) and 14 s (72 k-points) on 16 vCPUs.", "r²SCAN single point with band energies, 3 runs (66 atoms, 16 k-points): from 15 s (bands at 15 k-points) to 37 s (bands at 95 k-points) on 16 vCPUs, summing to 70 s.", "r²SCAN+SOC single point with band energies (66 atoms, 16 k-points, with a search for the band edges over many further k-points): 39 s on 16 vCPUs (Intel Xeon).", "Together these used 37 vCPU-minutes."]}}